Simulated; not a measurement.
{"formula": "Pt3Al5Si", "space_group": "C2/c", "property": "electric field gradients and quadrupole couplings", "method": {"name": "r²SCAN", "program": "dft", "known_error": "These runs use's own PAW data, which differ from the ground state's."}, "notes": ["The gradients are for atoms at rest. Vzz is the tensor's principal value of largest size. A coupling is the size of eQVzz/h, for the isotope's tabulated quadrupole moment Q (Stone, IAEA, INDC(NDS)-0833, 2021). A site's number counts its element's sites in the structure's order.", "Spin–orbit coupling is left out, which can move the gradients at and beside Pt. In our tests it moved some heavy elements' by next to nothing, and Bi's in Bi₂Se₃ by over half."], "caution": "Some of these results are doubtful; see the notes after them.", "structure": {"cell": {"a": 13.103, "b": 5.884, "c": 8.29, "beta": 108.54}, "sites": [["Pt", "4a", 0, 0, 0], ["Pt", "8f", 0.1618, 0.4939, 0.3309], ["Al", "4e", 0, 0.753, 0.25], ["Al", "8f", 0.1672, 0.25, 0.5843], ["Al", "8f", 0.1689, 0.2463, 0.0836], ["Si", "4e", 0, 0.2387, 0.25]], "relaxed_in": "r²SCAN", "starting_structure": "a guess, made by putting other elements into another crystal's structure, and relaxing or resizing it with learned potentials"}, "values": {"sites": {"Pt1": {"Vzz_1e21_V_per_m2": -10.5, "asymmetry": 0.67, "Vzz_axis": "towards a neighbouring Si"}, "Pt2": {"Vzz_1e21_V_per_m2": -8.99, "asymmetry": 0.27, "Vzz_axis": "at 21° to its shortest bond (to Si)"}, "Al1": {"Vzz_1e21_V_per_m2": 0.94, "asymmetry": 0.39, "isotope": "27Al", "quadrupole_coupling_size_MHz": 3.34, "highest_NQR_line_MHz": 0.974}, "Al2": {"Vzz_1e21_V_per_m2": 0.6, "asymmetry": 0.6, "isotope": "27Al", "quadrupole_coupling_size_MHz": 2.11, "highest_NQR_line_MHz": 0.597}, "Al3": {"Vzz_1e21_V_per_m2": 0.78, "asymmetry": 0.44, "isotope": "27Al", "quadrupole_coupling_size_MHz": 2.78, "highest_NQR_line_MHz": 0.806}, "Si": {"Vzz_1e21_V_per_m2": 0.73, "asymmetry": 0.2}}}, "ground_state": {"method": "r²SCAN", "program": "dft", "energy_above_hull_meV_per_atom": 10, "magnetic_order": "none"}, "notes_on_the_results": {"notes": ["At Pt1, a coarser mesh of k-points changes the gradient by 7%.", "At Pt2, a coarser mesh of k-points changes the gradient by 9%.", "By Löwdin's projections in the DFT code, Pt1's d orbitals hold 9.01 electrons, and dxy + dx²−y² − (dxz + dyz)/2 − dz² is +0.08, with z along the axis of Vzz; Pt2's d orbitals hold 9.04 electrons, and dxy + dx²−y² − (dxz + dyz)/2 − dz² is +0.04, with z along the axis of Vzz. These counts move charge from anions to cations, so they compare only between sites with like neighbours, and to about 0.03 electron. A positive imbalance makes Vzz more positive, but uneven p orbitals, which aren't counted, often outweigh it.", "The gradient at Pt1 and Pt2 is what is left of large parts that cancel.", "At Al1, Al2, Al3 and Si, a coarser mesh of k-points may change the gradient by up to a quarter, or by 0.04 × 10²¹ V/m² where it is small.", "We haven't compared a gradient at Pt1 and Pt2 with measurement, so the known error doesn't cover it."]}, "run_times": {"this_property": ["r²SCAN single point with electric field gradients (18 atoms, 600 k-points): 2.4 min on 4 vCPUs (Intel Xeon).", "r²SCAN single point with electric field gradients on a coarser k-mesh as a check (18 atoms, 288 k-points): 64 s on 4 vCPUs (Intel Xeon).", "r²SCAN single point (18 atoms, 288 k-points): 20 s on 16 vCPUs (AMD EPYC).", "Together these used 19 vCPU-minutes."]}}